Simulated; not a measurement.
{"formula": "Ca2ScNbO6", "space_group": "P2_1/c", "property": "electronic permittivity and Born charges", "method": {"name": "HSE06 perturbation theory, with the ions held, on the structure from r²SCAN", "program": "dft", "known_error": "In our tests of HSE06 on 19 crystals without moments, the electronic permittivity was typically 2% from the measured one, and at worst 35% too low."}, "notes": ["The indices and the reflectance, at normal incidence, hold well below the gap and above the vibrations, and the polarisability is by Clausius and Mossotti's relation. A single permittivity is a mean over directions, and the single index and the reflectance follow from the mean electronic permittivity. The principal indices are listed lowest first, and the birefringence is their spread.", "Tensors have x along a and y in the plane of a and b, and a Born tensor is that of the atom at its site's listed position, with a row for each direction of the field. An element's sites are numbered in the structure's order.", "The structure's stability wasn't tested in HSE06.", "The remaining notes are on the crystal's structure and ground state.", "In a wide-gap oxide of Ti, V, Nb, Ta, Mo or W, the gap in r²SCAN is typically 0 to 15% below the measured edge of absorption, by our tests."], "values": {"electronic_permittivity": 4.21, "refractive_index": 2.05, "principal_refractive_indices": [2.041, 2.056, 2.058], "birefringence": 0.017, "reflectance_below_the_gap": 0.119, "electronic_polarisability_Å3_per_formula_unit": 15.0, "electronic_permittivity_tensor": [[4.21, 0, -0.03], [0, 4.24, 0], [-0.03, 0, 4.18]], "born_charges_e": [{"site": "Ca", "mean": 2.4, "tensor": [[2.45, -0.12, -0.09], [-0.17, 2.4, 0.04], [0.05, 0.14, 2.36]]}, {"site": "Sc", "mean": 4.57, "tensor": [[4.5, -0.42, 0.6], [0.35, 4.66, 0.07], [-0.51, 0.24, 4.54]]}, {"site": "Nb", "mean": 6.81, "tensor": [[6.81, -0.4, -0.53], [0.17, 6.84, -0.11], [0.29, -0.18, 6.79]]}, {"site": "O1", "mean": -2.7, "tensor": [[-1.99, -0.01, -0.32], [-0.13, -1.75, 0.14], [-0.34, 0.15, -4.36]]}, {"site": "O2", "mean": -2.69, "tensor": [[-3.29, 1.24, 0.19], [1.28, -2.95, -0.11], [0.21, -0.06, -1.83]]}, {"site": "O3", "mean": -2.7, "tensor": [[-2.82, -1.25, 0.18], [-1.28, -3.45, 0.33], [0.19, 0.3, -1.84]]}]}, "structure": {"cell": {"a": 5.485, "b": 5.658, "c": 9.581, "beta": 124.96}, "sites": [["Ca", "4e", 0.2615, 0.0516, 0.7486], ["Sc", "2a", 0, 0, 0], ["Nb", "2d", 0.5, 0, 0.5], ["O", "4e", 0.1591, 0.0339, 0.2571], ["O", "4e", 0.2576, 0.6962, 0.0495], ["O", "4e", 0.3604, 0.2104, 0.0539]], "relaxed_in": "r²SCAN", "starting_structure": "a calculated one from the Materials Project"}, "ground_state": {"method": "r²SCAN", "program": "dft", "energy_above_hull_meV_per_atom": 0, "magnetic_order": "none"}, "run_times": {"this_property": ["HSE06 single point (20 atoms, 12 k-points): 11 s on 16 vCPUs (Intel Xeon).", "HSE06 DFPT permittivity and Born charges with their ground state (20 atoms, 12 k-points, further k-points of its own for the field's response): 87 s on 16 vCPUs (Intel Xeon).", "Together these used 26 vCPU-minutes."]}}